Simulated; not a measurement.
{"formula": "CaSc2Mg3", "space_group": "P4/mmm", "property": "magnetic ground state among collinear orders", "method": {"name": "r²SCAN", "program": "dft", "known_error": "On metals with no moment on V to Ni or in an f shell in our tests, it told rightly whether a magnet has a net moment or is an antiferromagnet in 4 of 7, gave moments to 7 of 18 that have no magnetic order, and made weak magnets' moments several times too large. Its competing phases and elements may have used any of our builds. Put on one zero, their energies agreed within 0.13 meV per atom in nine of ten, but about one magnetic run in fifty ended in another state."}, "notes": ["The moments are spins alone, and a site's is that within a sphere whose radius is about 0.4 of its atom's shortest bond."], "caution": "Some of these results are doubtful; see the notes after them.", "structure": {"cell": {"a": 3.671, "c": 11.448}, "sites": [["Ca", "1a", 0, 0, 0], ["Sc", "2g", 0, 0, 0.3475], ["Mg", "1d", 0.5, 0.5, 0.5], ["Mg", "2h", 0.5, 0.5, 0.1941]], "relaxed_in": "r²SCAN", "starting_structure": "a calculated one from the Alexandria database"}, "values": {"magnetic_order": "antiferromagnetic", "kind_of_order_is_decided_in_this_method": true, "net_moment_μB_per_formula_unit": 0.0, "site_moments_μB": {"Sc": [0.2, -0.2]}, "list_of_orders": [{"order": "the ground state's order (spins opposed in all of the Sc–Sc pairs at 3.44 Å and none at 7.97 Å)", "energy_meV_per_magnetic_atom": -6.8}, {"order": "spins opposed in all of the Sc–Sc pairs at 3.44 Å and all at 7.97 Å", "energy_meV_per_magnetic_atom": -6.5}, {"order": "no moments", "energy_meV_per_magnetic_atom": 0}]}, "ground_state": {"method": "r²SCAN", "program": "dft", "energy_above_hull_meV_per_atom": 40}, "notes_on_the_results": {"notes": ["By their coarse meshes of k-points, the list's energies can be several meV off.", "Spins are opposed in all of the Sc–Sc pairs at 3.49 Å and in none at 3.67 Å. The spins form (001) layers 3.5 to 8.0 Å apart, two up and two down. Only some starts reach its moments, and DFT often gives such a metal moments that the real one lacks, so this one's may not be real.", "This is the lowest state found from 14 collinear starts. The list's distances and energies, per Sc, are from rougher runs with fewer k-points, on the structure relaxed from parallel spins. With the two compared states relaxed and with the full k-points, this state lies 7.4 meV per Sc below the state without moments."]}}